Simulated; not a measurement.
{"property": "XPS core-level shifts at a defect", "host": "orthorhombic Si₂N₂O", "formula": "Si2N2O", "space_group": "Cmc2_1", "defect": "O on a site of N next to an interstitial H", "symbol": "O_N–H_i(0)", "charge": 0, "series": ["Core-level shifts of the host's atoms around an interstitial guest next to O on a site of N in orthorhombic Si₂N₂O"], "method": "Every value is calculated by DFT, and not measured, in the plane-wave PAW program VASP 6.6.1. The cell has 160 sites, on a lattice from r²SCAN in our DFT code, with one mean-value k-point, a cutoff of 410 eV and the PAW files H, N, O and Si_GW. The start is the lowest state of this charge in an earlier search of many sites, shapes and spins, in r²SCAN and HSE06. Its relaxation is in the meta-GGA r²SCAN, as a closed shell. That state's bonds, charges and core levels are used to choose at most three atoms, within 5.5 Å of the defect. On that structure, r²SCAN, the screened hybrid HSE06 and the GGA PBEsol give each one's binding energy as the difference of two total energies (ΔSCF), without and with a whole core hole. Its electron leaves the cell, the valence electrons relax, and the atoms and the other core electrons are held. The hole has no spin, and there is no spin–orbit coupling. Such an energy holds a constant of the PAW file, so only its shift is given, from a reference in the same supercell. Our own code aligns each cell with the perfect one by its far atoms' core levels, and takes out the potential of a charged defect's images, as Kumagai and Oba's point charges (Phys. Rev. B 89, 195205) in the crystal's calculated static permittivity. Bader charges are from critic2, with the smooth valence density summed in the whole density's basins, so they can differ from all-electron ones. The warm-ups start from neutral atoms' density, which in a charged cell draws a harmless warning from VASP's mixer (BRMIX).", "definitions": "A positive shift is to a higher binding energy. It's that between two peaks of one sample, with one Fermi level, in the limit of few defects. A defect that moves the Fermi level also moves all the peaks together, which isn't counted. A charged defect's own potential is counted, with no screening by free carriers or by a nearby defect of the other sign. The initial-state part is from the Kohn–Sham core level in the ground state, and the screening part is the rest, which is negative where the electrons screen the hole better than at the reference. The final state is the one that an SCF with a closed shell reached, and there are no satellites, widths or intensities. Few atoms lie beside a dilute defect, so a shift doesn't show that its peak could be seen. A small v is a vacancy.", "lab_check": "This method missed its lab check, whose mark was a mean miss of 25%. On 36 shifts of a host's atom with one or two known bonds changed, r²SCAN's mean miss was 0.63 eV, or 56% of the measured shifts' mean size (59% in HSE06 and 52% in PBEsol). Of the 34 that were measured at 0.3 eV or more, it gave 33 the right sign and 1 almost no shift, but it gave the smaller shift of Si–H in silicon the wrong sign. All are lines of O, C, Si, Ge or As, so no metal's line was checked, and none was measured at a lone defect in a bulk crystal. They are of the same bond at a surface, at an interface or in a film, where its strain, screening and charge differ. Our shift was too large in 13 of the 14 where our defect was charged (mostly O–H), and too small in 15 of the 22 where it was neutral. On 6 shifts between two forms of a guest, mostly in heavily doped or implanted samples, r²SCAN's mean miss was 2.55 eV (89%), with every sign right. Most of that miss is from two shifts in SiO₂ between forms of opposite charge, which it made about 2.5 times too large.", "known_error": "In our tests in r²SCAN, a cell about twice as large moved 35 shifts at 16 charged defects by a mean 0.02 eV (1.5% of their mean size) and at most 0.08, and 12 shifts at 6 neutral ones by a mean 0.04 eV (6%) and at most 0.15, at a deep defect in silicon. A cutoff of 600 eV with harder PAW files for the light elements moved 20 shifts by a mean 0.01 eV (0.7%). Like atoms' core levels in the perfect cells differ by up to 0.04 eV, and mostly by under 0.01, so a shift of under 0.1 eV means little. Searching 61 defects again, with three times the random moves, found a lower state at 7 of their 183 stable charges (4%).", "notes": ["H has no core level.", "In our tests on a few gas molecules, the frozen core of this PAW file for Si made Si 2p shifts about 10% larger than all-electron ΔSCF's in PySCF with bonds to F or Cl, and about 20% with bonds to O."], "lines": [{"line": "O 1s", "atom": "O2", "which": "part of the defect itself, on no site of O's own or sharing one", "neighbours_in_r²SCAN": "2 Si at 1.63 Å", "Bader_charge_in_r²SCAN_e": -1.62, "against": "the line of O in the perfect crystal", "shift_eV": {"r²SCAN": 0.24, "HSE06": 0.26, "PBEsol": 0.26}, "agreement_between_methods": "The three methods agree on the sign. They span 0.02 eV, or 8% of their mean size.", "parts_in_r²SCAN_eV": {"initial_state": 0.16, "screening": 0.08}, "alignment_and_images_included_in_r²SCAN_eV": 0.01, "reference_sites_in_r²SCAN": [{"neighbours": "2 Si at 1.63 Å", "Bader_charge_e": -1.64}]}, {"line": "Si 2p", "atom": "Si3", "which": "the Si whose bonds the defect changes most, or one of several such, which is on or near a site of its own, 1.5 Å from the nearest part of the defect", "neighbours_in_r²SCAN": "1 H at 1.46 Å, 1 O at 1.62 Å and 2 N at 1.74 Å", "Bader_charge_in_r²SCAN_e": 3.02, "against": "the line of Si in the perfect crystal", "shift_eV": {"r²SCAN": -0.56, "HSE06": -0.56, "PBEsol": -0.56}, "agreement_between_methods": "The three methods agree on the sign. They span 0.00 eV, or 0% of their mean size.", "parts_in_r²SCAN_eV": {"initial_state": -0.54, "screening": -0.02}, "alignment_and_images_included_in_r²SCAN_eV": 0.01, "reference_sites_in_r²SCAN": [{"neighbours": "1 O at 1.63 Å and 3 N at 1.72 to 1.73 Å", "Bader_charge_e": 3.13}]}, {"line": "N 1s", "atom": "N17", "which": "of the N at and around the defect, the one with the largest initial-state shift, which is on or near a site of its own, 4.1 Å from the nearest part of the defect", "neighbours_in_r²SCAN": "3 Si at 1.70 to 1.71 Å", "Bader_charge_in_r²SCAN_e": -2.31, "against": "the line of N in the perfect crystal", "shift_eV": {"r²SCAN": -0.19, "HSE06": -0.19, "PBEsol": -0.17}, "agreement_between_methods": "The three methods agree on the sign. They span 0.02 eV, or 11% of their mean size.", "parts_in_r²SCAN_eV": {"initial_state": -0.27, "screening": 0.08}, "alignment_and_images_included_in_r²SCAN_eV": 0.01, "reference_sites_in_r²SCAN": [{"neighbours": "3 Si at 1.72 to 1.73 Å", "Bader_charge_e": -2.31}]}], "structure_in_r²SCAN": {"shape": "One H lies between the sites, with 1 Si at 1.46 Å. One O lies on a 3-fold site of N, with 2 Si at 1.63 Å. Those two atoms are 4.27 Å apart.", "largest_force_eV_per_Å": 0.01, "triplet_above_the_closed_shell_at_this_structure_and_k_point_eV": 6.1, "nearest_and_most_shifted_atoms": {"columns": "atom, x, y and z (Å from the defect's middle), Bader charge (e), and initial-state shift (eV; N 1s, O 1s and Si 2p) from its own site in the perfect crystal, or for one of the defect's own atoms from its reference", "rows": ["H1 -0.843 -1.787 -0.803 -0.67 –", "O2 0.843 1.787 0.803 -1.62 +0.16", "Si3 -0.078 -0.622 -0.365 +3.02 -0.54", "Si4 1.698 2.911 -0.017 +3.16 +0.12", "Si5 0.363 1.814 2.365 +3.16 +0.18", "O6 -1.170 -3.443 -2.273 -1.64 -0.02", "O7 -1.241 0.221 0.381 -1.63 -0.13", "N8 1.385 -2.531 -1.749 -2.30 +0.12", "N9 1.197 -1.190 0.668 -2.31 -0.08", "O10 3.255 2.534 0.204 -1.64 +0.04", "N11 0.640 0.163 -1.747 -2.30 -0.03", "N12 1.337 4.430 0.712 -2.31 +0.00", "N13 1.280 3.047 3.147 -2.31 -0.08", "O14 -1.212 2.155 2.540 -1.63 +0.02", "N15 0.721 0.295 3.098 -2.30 +0.07", "N16 1.274 2.984 -1.676 -2.30 +0.10", "N17 -3.294 1.667 0.748 -2.31 -0.27", "Si18 -4.136 2.913 -0.048 +3.13 -0.14"]}, "primitive_cell_Å": ["0.0000 0.0000 4.8559", "4.4423 2.7505 0.0000", "-4.4423 2.7505 0.0000"], "supercell_matrix": [[-2, 2, 1], [-2, -2, -1], [0, -2, 1]], "nearest_image_Å": 13.5}, "run_times": ["r²SCAN relaxation in VASP, with core levels and a triplet's single point (161 atoms): 1,416 s on 16 vCPUs (AMD EPYC).", "r²SCAN relaxation of the perfect cell in VASP, with core levels (160 atoms): 292 s on 16 vCPUs (AMD EPYC).", "r²SCAN single point in VASP, and its Bader charges in critic2, 2 runs (160 to 161 atoms): 196 to 393 s each on 16 vCPUs (AMD EPYC, Intel Xeon).", "r²SCAN single points without a core hole and with each, in VASP, from a semilocal warm-up, 4 runs (160 to 161 atoms): 330 to 745 s each on 16 vCPUs (AMD EPYC).", "HSE06 single point without a core hole, in VASP, from a semilocal warm-up, 2 runs (160 to 161 atoms): 616 to 838 s each on 16 vCPUs (AMD EPYC, Intel Xeon).", "HSE06 single point with a core hole, in VASP, from a semilocal warm-up, 6 runs (160 to 161 atoms): 564 to 936 s each on 16 vCPUs (AMD EPYC, Intel Xeon).", "PBEsol single points without a core hole and with each, in VASP, from a semilocal warm-up, 4 runs (160 to 161 atoms): 149 to 369 s each on 16 vCPUs (AMD EPYC).", "PBEsol single point without a core hole, in VASP, from a semilocal warm-up (160 atoms): 70 s on 16 vCPUs (AMD EPYC)."]}